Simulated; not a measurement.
{"formula": "BaCa2Ag2In2", "space_group": "R-3m", "property": "Bader charges", "method": {"name": "r²SCAN, with Bader's analysis of the density", "program": "our DFT code", "known_error": "In our tests on over 100 crystals, our DFT code's and VASP's mean charges of an element differed by 0.01 e in the median, and by about 0.3 e at most, in perchlorates, where our DFT code's match a calculation with all the electrons."}, "notes": ["A Bader charge is not an oxidation state: in a salt it's usually smaller, and in an alloy it also counts how the atoms share the space.", "Our own script averages the atoms' charges, and gives any maximum of the density on a bond between two like atoms of a non-metal or metalloid to those atoms.", "Electrons between the atoms, as in an electride, count as an atom's unless the density has a maximum there."], "structure": {"cell": {"a": 4.891, "c": 31.678}, "sites": [["Ba", "3a", 0, 0, 0], ["Ca", "6c", 0, 0, 0.1288], ["Ag", "6c", 0, 0, 0.4119], ["In", "6c", 0, 0, 0.2518]], "relaxed_in": "r²SCAN", "starting_structure": "a calculated one from the Alexandria database"}, "values": {"mean_charges_e": {"Ba": 1.29, "Ca": 1.3, "Ag": -0.89, "In": -1.05}, "mean_basin_volumes_Å3": {"Ba": 31.7, "Ca": 18.0, "Ag": 33.6, "In": 41.9}}, "ground_state": {"method": "r²SCAN", "program": "our DFT code", "energy_above_hull_meV_per_atom": 78, "magnetic_order": "none"}, "run_times": {"this_property": ["Our DFT code, r²SCAN single point with Bader charges (7 atoms, 400 k-points): 31 s on 4 vCPUs (Intel Xeon)."]}}